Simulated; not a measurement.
{"formula": "LiCa2LaTe4", "space_group": "P2/m", "property": "orbital make-up of the electronic states", "method": {"name": "r²SCAN+rVV10, with Löwdin's projections of the states", "program": "our DFT code", "known_error": "In our tests on 61 crystals, our DFT code and VASP agreed within 0.05 eV on a centre and 1 point on a share nine times in ten, but another choice of orbitals often changes a share by 10 to 60% of itself, and typically moves a centre by 0.1 eV, or by 0.3 for an early metal's d and 0.7 for a metal's p."}, "notes": ["Our DFT code projects the states on free atoms' orbitals, made orthogonal by Löwdin's method, and our own script averages over energy, so counts and shares are approximate.", "A shell's centre is the mean energy of the middle 80% of its filled states, over all its element's atoms, and its marks are the means around their 10% and 90% points. Its count includes its share of the bonds, so a formally empty shell has one too.", "Energies are from the valence-band top, and states are counted down to −12 eV, or −17 for La 5d, Te 5s and Te 5p. A shell may have gaps between its marks, so its centre is a mean and needn't be a level. Weight in a distant band can pull a mark far out, and the centre too.", "The shares of the highest filled and the lowest empty state are means over any states that are degenerate with them. Those within 0.3 eV can differ, since a flatter band nearby can outweigh that state.", "The rest of the states lies in shells that aren't named, such as most elements' outer s, or in no orbital, as between the atoms. Most metals' empty p shells aren't projected on, so their neighbours' counts and shares take in part of that weight.", "The empty d shell of Ca is projected on for the shares, and not for the counts.", "The d shells of Ca and La are wide enough to take in part of the neighbours' states, so their weight in the filled states can be too high.", "The f shell of La is empty in the free atom, so its count is mixed in from other states, and its weight in the filled states depends much on the projection.", "These states are calculated without spin–orbit coupling, which would split Te 5p.", "The remaining notes are on the crystal's structure and ground state.", "Without spin–orbit coupling, a narrow gap in r²SCAN+rVV10 of a compound of Sb, Te, Hg or Tl can be too wide as well as too narrow.", "With spin–orbit coupling a gap in r²SCAN+rVV10 is usually too narrow, so it needn't be nearer the real one than the gap without."], "values": {"filled_shells": {"La 5d": {"electrons_per_atom": 1.9, "centre_eV": null, "lower_mark_eV": null, "upper_mark_eV": -1.1}, "La 4f": {"electrons_per_atom": 0.2, "centre_eV": -1.13, "lower_mark_eV": -3.3, "upper_mark_eV": -0.4}, "Te 5s": {"electrons_per_atom": 1.8, "centre_eV": -10.05, "lower_mark_eV": -10.5, "upper_mark_eV": -9.6}, "Te 5p": {"electrons_per_atom": 5.1, "centre_eV": -1.63, "lower_mark_eV": -2.8, "upper_mark_eV": -0.6}}, "shares_within_0.3_eV_of_the_valence_band_top_percent": {"Te 5p": 90, "La 4f": 3, "Ca 3d": 3, "La 5d": 2, "the rest": 2}, "shares_within_0.3_eV_of_the_conduction_band_bottom_percent": {"La 5d": 63, "Ca 3d": 25, "Te 5p": 4, "La 4f": 2, "the rest": 5}, "shares_of_the_highest_filled_state_percent": {"Te 5p": 93, "La 4f": 5, "the rest": 2}, "shares_of_the_lowest_empty_state_percent": {"La 5d": 64, "Ca 3d": 29, "Te 5p": 2, "the rest": 5}}, "structure": {"cell": {"a": 7.699, "b": 4.524, "c": 7.768, "beta": 109.02}, "sites": [["Li", "1a", 0, 0, 0], ["Ca", "1f", 0, 0.5, 0.5], ["Ca", "1g", 0.5, 0, 0.5], ["La", "1e", 0.5, 0.5, 0], ["Te", "2m", 0.2423, 0, 0.7502], ["Te", "2n", 0.2464, 0.5, 0.2492]], "relaxed_in": "r²SCAN+rVV10", "starting_structure": "a calculated one from the Alexandria database"}, "ground_state": {"method": "r²SCAN+rVV10", "program": "our DFT code", "energy_above_hull_meV_per_atom": 36, "magnetic_order": "none"}, "notes_on_the_results": {"notes": ["Part of La 5d lies far down, among the s bands, which pull its lower mark down to −9.0 eV, and can pull its centre too, which comes out at −2.64 eV, so neither is given as a value."]}, "run_times": {"this_property": ["Our DFT code, r²SCAN+rVV10 single point with density of states, 2 runs (8 atoms, 96 k-points, 768-point k-mesh for the density of states): 24 to 25 s each on 16 vCPUs (Intel Xeon).", "Of these, the runs added for the analysis of the shells (methods run: r²SCAN+rVV10) used 6.4 vCPU-minutes.", "Of these, the runs added for the analysis of the band edges (methods run: r²SCAN+rVV10) used 6.7 vCPU-minutes.", "A calculation may also rest on runs that weren't added for it."]}}